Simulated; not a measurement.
{"material": "amorphous Si₅₇B₄₃ at 2.171 g/cm³", "nominal_atomic_percent": {"B": 43.0, "Si": 57.0}, "how_its_cells_were_made": "Learned potentials (NEPs) cooled 6 melts of about 100 atoms (starting temperature 2200 to 2500 K) at 5.1 to 20 K/ps, at the stated density. Of several coolings of each, the amorphous one of lowest energy was annealed by the learned potential PET-MAD. The amorphous ones were 6 from NEP89. VASP, in r²SCAN+rVV10 without spin, then relaxed each glass's atoms at 0 K. Springs hindered gas molecules from forming while it was hot. The density is an input. So fast a quench leaves far more dangling bonds than a real film has, and the composition may really crystallise or unmix.", "cell": "Number 5 of 6. One cell's values scatter about the glass's.", "atoms_in_the_cell": {"B": 42, "Si": 56}, "structure": {"method": "A learned potential's quench, last relaxed in r²SCAN+rVV10 by our DFT code.", "cubic_cell_side_angstrom": 11.574, "positions_angstrom": {"B": [[7.77, 6.02, 6.62], [3.87, 1.46, 3.44], [1.69, 0.51, 5.57], [3.31, 3.14, 3.57], [10.89, 3.07, 10.86], [4.5, 3.13, 0.9], [8.74, 6.98, 2.59], [11.51, 0.59, 5.43], [10.28, 6.91, 3.42], [9.14, 5.08, 7.38], [4.67, 4.38, 3.5], [7.53, 11.49, 2.06], [0.21, 3.98, 3.25], [9.61, 6.62, 6.94], [9.32, 4.59, 8.98], [8.41, 5.68, 1.55], [6.77, 2.2, 3.99], [9.18, 3.14, 11.41], [8.85, 4.84, 0.17], [3.61, 4.07, 2.12], [6.26, 3.86, 3.71], [0.89, 1.96, 5.95], [6.15, 2.61, 1.16], [10.17, 4.08, 3.86], [10.6, 2.7, 2.87], [5.53, 1.05, 3.78], [4.94, 2.71, 4.39], [0.47, 5.03, 1.79], [7.93, 8.35, 3.31], [8.22, 4.1, 10.26], [7.17, 2.99, 2.51], [10.92, 4.33, 9.61], [7.91, 1.08, 7.28], [6.71, 1.36, 2.45], [9.17, 5.45, 3.25], [11.01, 5.46, 3.2], [5.64, 4.14, 1.95], [3.23, 2.33, 1.96], [9.67, 3.06, 9.65], [9.73, 8.34, 2.53], [7.9, 4.22, 6.51], [10.86, 1.98, 6.49]], "Si": [[4.83, 1.06, 1.55], [10.87, 5.3, 11.55], [1.68, 1.32, 1.03], [4.22, 5.34, 6.58], [8.09, 10.65, 7.23], [8.17, 1.5, 5.28], [11.33, 7.47, 10.68], [6.18, 8.0, 9.47], [8.96, 3.51, 1.94], [4.67, 8.64, 7.81], [1.06, 4.75, 8.62], [2.39, 2.85, 9.21], [3.08, 11.33, 4.33], [4.19, 3.82, 10.56], [2.19, 8.35, 7.7], [0.11, 3.05, 1.24], [0.69, 10.84, 1.88], [10.94, 11.53, 9.42], [10.62, 7.42, 5.41], [6.93, 7.41, 4.89], [10.45, 10.53, 6.25], [4.96, 11.13, 11.3], [8.79, 11.51, 3.61], [2.67, 9.6, 2.66], [9.7, 1.59, 8.16], [6.5, 5.77, 1.12], [3.35, 6.04, 11.11], [0.1, 9.64, 8.06], [9.7, 3.51, 5.75], [6.57, 9.75, 2.69], [10.96, 0.76, 3.44], [4.7, 9.35, 1.28], [1.82, 5.19, 6.41], [10.64, 9.22, 0.84], [1.4, 7.34, 5.62], [4.65, 2.94, 6.35], [9.47, 9.37, 4.26], [9.31, 10.41, 10.81], [2.65, 1.9, 7.05], [2.38, 5.67, 1.71], [10.15, 7.81, 8.58], [5.38, 10.76, 4.55], [1.78, 6.83, 9.55], [5.21, 7.39, 11.56], [7.64, 5.0, 4.65], [7.41, 2.23, 11.24], [6.13, 6.06, 7.95], [0.77, 1.63, 10.45], [7.4, 11.47, 0.07], [6.72, 2.74, 7.44], [4.68, 6.24, 4.42], [8.29, 9.16, 9.1], [1.65, 3.52, 4.68], [6.29, 9.35, 6.18], [6.31, 4.02, 9.39], [2.68, 7.37, 3.56]]}}, "density": {"method": "It's an input.", "g_per_cm3": 2.17}, "pressure": {"method": "The static pressure at that density, in r²SCAN+rVV10 by our DFT code.", "known_error": "It was within 1.5 GPa of VASP's in 19 films. It depends on the quench, and isn't a prediction of a deposited film's stress.", "gpa": -4.3}, "thermal_conductivity": {"method": "Calculated by the harmonic theory of Allen and Feldman, in r²SCAN+rVV10 without spin, by our plane-wave PAW DFT code. That relaxed the cell's atoms again at its volume, to 0.003 eV/Å, and found its force constants by perturbation theory, at 500 eV and the k-point (¼, ¼, ¼). They were interpolated to 4×4×4 wavevectors. The long-ranged forces of the Born charges are left out in this cell, where the filled and empty levels at that k-point, which may be a defect's, lie within 0.5 eV, and the levels there are smeared by 0.05 eV. A mode's diffusivity sums its couplings to the others by the heat flux, and we gave that sum's delta function a Gaussian's standard deviation of 1.3 meV, which is four spacings of the lower half of the modes. The modes have Bose–Einstein statistics, and the structure is frozen at every temperature. Anharmonicity, the long free paths of sound waves, any electrons' heat and a film's interfaces are left out.", "known_error": "It failed its check, and can read far too low. For 17 films of silicon nitride, silicon and carbon at room temperature, it gave a median 0.7 of the measured value, and 0.4 to 1.0 for eight in ten. It told them apart no better than one constant does. Hydrogenated silicon came out at a third of the measured value, and a bulk diamond-like carbon at under a tenth. Three carbon films read 0.8 to 1.5 at room temperature, and 0.4 to 0.9 at 100 K.", "cautions": ["Some of these results are doubtful; see the notes after them."], "at_300_k_w_per_m_k": 0.681, "along_x_y_and_z_at_300_k_w_per_m_k": [0.737, 0.613, 0.693], "by_temperature_w_per_m_k": {"100 K": 0.38, "150 K": 0.519, "200 K": 0.601, "250 K": 0.65, "300 K": 0.681, "400 K": 0.716, "500 K": 0.735, "600 K": 0.745}, "notes_on_the_results": {"cautions": ["In this cell, halving or doubling the Gaussian changes the value at 100 K by 15%."]}}, "run_times": ["r²SCAN+rVV10 relaxation, perturbation theory and Allen–Feldman sums in our DFT code (98 atoms): 476 s on 16 vCPUs (AMD EPYC)."]}